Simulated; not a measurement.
{"step": "Ru(Me-amd)2(CO)2* → Ru(Me-amd)2(CO)* + CO*", "covered_by": "Zn*, 25 in the cell, or 15.7 a nm²", "abbreviations": {"Me-amd": "N,N'-dimethylacetamidinate, C4H9N2"}, "face": "Ru(0001)", "about": "Part of a network of reactions for the thermal atomic layer deposition of Ru on itself. The slab was cut from the crystal at rev-vdW-DF2's lattice (a = 2.711, c = 4.276 Å), and is 6.4 Å thick, with its lowest 50% of atoms held. In rev-vdW-DF2's tests of this slab with Cl, CO and an adatom, a finer k-mesh than the energies' moved an energy of adsorption by up to 0.01 eV (0.5%), a wider cell (where the site was the same) by 0.01 eV (0.6%), and more held layers by 0.07 eV (3.3%), where the percentages are of those energies' mean size.", "method": "Plane-wave PAW DFT in our DFT code. rev-vdW-DF2 made the structures and vibrations, from starts that learned potentials proposed, and r²SCAN+rVV10, optB88-vdW and RPBE are single points on those structures. optB88-vdW is close kin to rev-vdW-DF2, so their agreement shows little. RPBE has no dispersion, so it binds large fragments too weakly, to the slab and to each other. A star marks what is adsorbed. Energies are electronic, with no zero-point energy unless they say so. PET-MAD ran with D3 dispersion. The slab is Ru100, with its lowest 50 atoms held, in a cell of 1.59 nm² by 30 Å, with a dipole correction. Its k-mesh is 2×2 shifted for structures and 3×3 shifted for energies, which are extrapolated from a Gaussian smearing of 0.2 eV. Each energy had a search for lower electronic states. rev-vdW-DF2's also tested for a magnet, and the other methods have spin only where it found one. In a bond or a structure the slab's atoms are marked (s) and the layer's (l), and z is from the slab's highest atom under the layer alone. Atoms count as bonded within 1.22 times the sum of their covalent radii plus 0.1 Å, and hollows of different stacking aren't told apart. Wavenumbers are with the slab held still, so by the reduced mass the stretch of a bond to one of its atoms is too low, by up to about half where that atom is much the lighter. The layer is held still too, so the stretch of a heavy atom's bond to one of its light atoms can be several times too low. The layer serves as the surface. Its atoms stay near their places in the lowest arrangement found in which all touch the slab, and none of the slab's moves by over about 1.8 Å. Each energy is taken against that layer alone. Whatever the equation names is added to the whole layer. Whether such a layer would form, or last at a process's temperature, isn't tested here. Each reactant and product is at its lowest found, in a cell of its own with the whole layer. But Ru(Me-amd)2(CO)2* was sought by landing the free molecule, so a lower form may lie behind a barrier. A path may pass through such a form, and the values still count from the given one.", "the_layer_alone_in_rev-vdW-DF2": {"copies_by_their_bonds": {"Zn to 3 Ru": 25}, "contacts_of_bonding_length_between_copies": {"Zn–Zn": 75}}, "search": "The learned potential PET-MAD began 36 scans and 80 guesses with the bonds half made, and refined the lowest. DFT tried 3 of its lowest paths, and a lower one may exist. Moves between sites are taken to be faster than the step.", "known_errors": ["Against 15 barriers of small molecules on Ru, Rh, Ir and NiAl, derived from measurements (three are those of functionals that match molecular beams, one of them RPBE), the mean absolute error was 0.41 eV (46% of the mean size) in rev-vdW-DF2, 0.50 (55%) in r²SCAN+rVV10, 0.35 (39%) in optB88-vdW and 0.16 (18%) in RPBE. On average rev-vdW-DF2 put the 7 from the gas 0.56 eV (77%) too low, the 5 splittings on the surface 0.29 eV (31%) too low and the 3 recombinations 0.28 eV (22%) too high. In rev-vdW-DF2, 29 differences between them of over 0.2 eV (0.87 on average) were 58% off, and 86% had the right sign. So rev-vdW-DF2 missed our pass mark (0.2 eV and 25%, with differences under 50% off and 85% right in sign). RPBE met it. Trends between faces are barely tested. No measured case had a halogen, a precursor or a large ligand, or was on Mo or a silicide.", "In all 26 whole reactions that were checked against tabulated enthalpies (of metal halides, carbonyls and RuO₄), all four methods put the way from the gaseous precursor to the film too far uphill, by a mean 1.6 to 1.9 eV a molecule (47% to 57% of the mean size). Their spread doesn't show this error, and how it's shared among the steps is unknown.", "That check is of clean faces. Among spectators only two values were checked, water's binding among O on Ru and CO's barrier to burning among O on Rh (with 0.44 of a layer, against the measured 0.5), and the mean absolute error was 0.18 eV (20% of the mean size) in rev-vdW-DF2, 0.33 (37%) in r²SCAN+rVV10, 0.18 (21%) in optB88-vdW and 0.27 (30%) in RPBE. These are too few for a pass.", "A lower arrangement may exist. A fragment that is no step's reactant has seldom had such a start.", "Of 161 random states and tops on covered faces, a search twice as long from another seed found one lower by over 0.1 eV for 29 (18%), by 1.12 eV at most, and only a higher one for 25. It found one for 1 of the 2 that had none.", "In 14 random cases with no spin in the narrower cells, VASP's r²SCAN+rVV10 gave the saddles' heights over their two ends within 0.008 eV of this program's on average (1.0% of their mean size), and 0.04 eV at worst."], "outcome": "The top is a saddle that was converged on DFT's forces, with a negative curvature along its mode. DFT relaxations from its two sides gave the structures before and after it. Those could stop at 0.05 eV/Å, so either may be a shelf and no true minimum.", "top_above_the_reactants_eV": {"covered": {"rev-vdW-DF2": 1.18, "r²SCAN+rVV10": 0.94, "optB88-vdW": 1.19, "RPBE": 2.65, "range": "1.71 eV, 115% of their mean size (0.25 eV without RPBE)"}, "clean": {"rev-vdW-DF2": 0.25, "r²SCAN+rVV10": 0.33, "optB88-vdW": 0.25, "RPBE": 0.36}}, "top_above_the_free_molecule_eV": {"covered": {"rev-vdW-DF2": 0.6, "r²SCAN+rVV10": 0.17, "optB88-vdW": 0.4, "RPBE": 3.0, "range": "2.83 eV, 271% of their mean size (0.43 eV without RPBE)", "signs": "agree"}, "clean": {"rev-vdW-DF2": -4.47, "r²SCAN+rVV10": -5.19, "optB88-vdW": -4.36, "RPBE": -0.43}}, "rise_of_the_top_from_the_clean_face_eV": {"rev-vdW-DF2": 5.06, "r²SCAN+rVV10": 5.36, "optB88-vdW": 4.76, "RPBE": 3.43, "range": "1.93 eV, 41% of their mean size (0.60 eV without RPBE)", "signs": "agree"}, "rates": {"about": "By transition-state theory, at kT/h over the highest in free energy of the top and the two sides, with no tunnelling, diffusion or count of equivalent paths. Where two fragments meet, a constant is per site, and is to be multiplied by both coverages. The adsorbate's atoms vibrate harmonically on a rigid slab, with imaginary modes and those under 50 cm⁻¹ raised to that, which understates the entropy of what is loosely bound. They leave out the layer's own vibrations and the entropy of its arrangements. The products apart have no energy here, so no rise to them is counted.", "°C": [200, 300, 400], "forward": {"rev-vdW-DF2_zero_point_change_to_the_top_eV": -0.02, "rev-vdW-DF2_prefactor_over_the_top_at_300_°C_per_s": "9.2e+09", "log10_rate_constant_per_s": {"rev-vdW-DF2": [-2.4, -0.2, 1.3], "r²SCAN+rVV10": [0.2, 1.9, 3.1], "optB88-vdW": [-2.5, -0.3, 1.2], "RPBE": [-18.0, -13.1, -9.7], "range": [18.2, 15.0, 12.8], "range_without_RPBE": [2.7, 2.2, 1.9]}}, "from_the_gas": {"about": "Of an ideal gas that is trapped at every collision, and then either leaves or takes this step, on 15 sites a nm².", "collisions_per_site_and_s_at_10_Pa": [4500.0, 4100.0, 3700.0], "log10_chance_per_collision": {"rev-vdW-DF2": [-15.5, -14.3, -13.4], "r²SCAN+rVV10": [-11.0, -10.5, -10.2], "optB88-vdW": [-13.4, -12.6, -11.9], "RPBE": [-41.1, -35.5, -31.4], "range": [30.1, 25.0, 21.2], "range_without_RPBE": [4.5, 3.8, 3.2]}}}, "in_rev-vdW-DF2": {"apart": {"Ru(Me-amd)2(CO)2*": "no bond to the slab"}, "along_the_path": {"before": {"eV_against_the_top_on_the_structures_mesh": -1.13, "parting_Ru1–C34_Å": 1.85, "bonded": "no bond to the slab"}, "top": {"eV_against_the_top_on_the_structures_mesh": 0.0, "parting_Ru1–C34_Å": 2.24, "bonded": "Ru to 1 Zn; N to 1 Zn; C to 1 Zn"}, "after": {"eV_against_the_top_on_the_structures_mesh": -0.8, "parting_Ru1–C34_Å": 3.86, "bonded": "Ru to 2 Zn; N to 1 Zn; C to 1 Zn"}}, "at_the_top": {"bonds_to_the_slab_Å": {"Ru1–Zn(l)": [2.93], "N12–Zn(l)": [2.28], "C34–Zn(l)": [2.08]}, "own_bonds_Å": {"Ru1–N6": 2.16, "C2–N6": 1.45, "Ru1–C7": 2.54, "N6–C7": 1.32, "C7–C8": 1.49, "Ru1–N12": 2.14, "C7–N12": 1.38, "N12–C13": 1.47, "Ru1–N21": 2.22, "C17–N21": 1.44, "N21–C22": 1.34, "C22–C23": 1.5, "Ru1–N27": 2.13, "C22–N27": 1.32, "N27–C28": 1.45, "Ru1–C32": 1.84, "C32–O33": 1.16, "Ru1–C34": 2.24, "C34–O35": 1.19}, "bader_charge_e": -0.5, "bader_charges_e": {"Ru1": 0.96, "C2": 0.34, "N6": -1.15, "C7": 0.95, "C8": 0.01, "N12": -1.06, "C13": 0.31, "C17": 0.37, "N21": -1.1, "C22": 1.05, "C23": 0.01, "N27": -1.12, "C28": 0.35, "C32": 0.89, "O33": -1.14, "C34": 0.66, "O35": -1.13}, "work_function_eV": {"the_layer_alone": 4.74, "with_it": 3.47}, "wavenumbers_cm-1": "48i 35 40 43 56 60 72 86 89 96 115 116 122 123 125 137 143 163 173 178 194 206 222 228 239 244 254 270 291 337 344 350 352 362 369 446 501 516 534 542 548 555 565 583 592 775 782 925 929 992 1005 1025 1041 1071 1076 1089 1091 1106 1107 1127 1130 1154 1172 1311 1343 1345 1377 1381 1391 1395 1403 1414 1417 1421 1426 1429 1431 1439 1440 1441 1443 1453 1504 1531 1552 1657 1934 2900 2902 2908 2910 2925 2943 2953 2956 2969 2969 2972 2978 2999 3007 3007 3017 3035 3045", "structure_Å": "Ru1 0.00 0.00 4.95; C2 -3.24 -0.52 5.41; H3 -3.54 0.47 5.05; H4 -3.16 -0.50 6.51; H5 -4.04 -1.23 5.13; N6 -1.96 -0.88 4.82; C7 -1.44 -2.08 4.96; C8 -2.11 -3.26 5.60; H9 -1.71 -4.20 5.20; H10 -3.19 -3.24 5.43; H11 -1.93 -3.23 6.69; N12 -0.14 -2.09 4.52; C13 0.77 -3.07 5.14; H14 0.75 -2.99 6.23; H15 0.51 -4.10 4.84; H16 1.79 -2.87 4.78; C17 0.40 -1.14 8.13; H18 1.48 -1.17 7.93; H19 0.26 -0.70 9.14; H20 0.03 -2.18 8.17; N21 -0.29 -0.38 7.12; C22 -0.76 0.86 7.32; C23 -1.11 1.45 8.65; H24 -0.27 2.04 9.05; H25 -1.97 2.13 8.56; H26 -1.36 0.67 9.39; N27 -0.87 1.51 6.17; C28 -1.50 2.80 6.00; H29 -2.42 2.88 6.60; H30 -0.82 3.64 6.26; H31 -1.78 2.93 4.94; C32 1.80 0.08 5.32; O33 2.91 0.03 5.69; C34 0.56 1.98 4.07; O35 1.25 2.74 4.70; Zn(l) 1.18 -0.02 2.26; Zn(l) -0.16 -2.38 2.26; Zn(l) -0.25 2.41 2.20"}}, "notes": ["Ru(Me-amd)2(CO)2* is bound differently on the clean face (Ru to 2 Ru; N to 1 Ru (×3); H to 1 Ru; N to 2 Ru; C to 1 Ru), so the two faces' values are of unlike states.", "Ru(Me-amd)2(CO)2* is taken as it lands from the gas, with no full bond from its Ru to the slab. A form with one may be much lower, and may be the one in which it lands on another face.", "The two faces' tops are bound in unlike ways, so their difference includes a change of path.", "In RPBE the reactant lies above the free molecule at this structure, so barriers and rates from that state mean little there."], "run_times": ["a search for a fragment's layers with the learned potential PET-MAD (129 atoms): 1,921 s on 16 vCPUs (Intel Xeon).", "anneals by molecular dynamics, and relaxations with a learned potential, and not DFT (125 atoms): 133 s on one shared H100.", "relaxations with a learned potential, and not DFT (125 atoms): 1 s on one shared H100.", "rev-vdW-DF2 relaxation of a slab in our DFT code, 2 runs (125 atoms): 103 to 199 s each on 16 vCPUs (AMD EPYC, Intel Xeon).", "rev-vdW-DF2 single point on a slab in our DFT code, with a search for lower electronic states, 2 runs (125 atoms): 157 to 946 s each on 16 vCPUs (AMD EPYC, Intel Xeon).", "a search for a fragment's poses with the learned potential PET-MAD (160 atoms): 1,438 s on 16 vCPUs (Intel Xeon).", "a search for a step's saddles with the learned potential PET-MAD (160 atoms): 7,935 s on 16 vCPUs (Intel Xeon).", "rev-vdW-DF2 search for a saddle and its ends in our DFT code, with the learned potential PET-MAD choosing the steps (160 atoms): 16,697 s on 16 vCPUs (Intel Xeon).", "a run of our DFT code that needed more memory, 2 runs (125 to 160 atoms): 320 to 373 s each on 16 vCPUs (Intel Xeon).", "rev-vdW-DF2 single point on a slab in our DFT code, with a search for lower electronic states, 2 runs (125 to 160 atoms): 466 to 646 s each on 32 vCPUs (AMD EPYC).", "r²SCAN+rVV10 single point on a slab in our DFT code, with a search for lower electronic states, 2 runs (125 to 160 atoms): 500 to 1,354 s each on 16 vCPUs (AMD EPYC, Intel Xeon).", "optB88-vdW single point on a slab in our DFT code, with a search for lower electronic states, 2 runs (125 to 160 atoms): 170 to 246 s each on 16 vCPUs (Intel Xeon).", "RPBE single point on a slab in our DFT code, with a search for lower electronic states, 2 runs (125 to 160 atoms): 166 to 184 s each on 16 vCPUs (AMD EPYC, Intel Xeon).", "rev-vdW-DF2 force constants of an adsorbate by finite differences in our DFT code, 6 runs (160 atoms): 1,983 to 5,421 s each on 16 vCPUs (AMD EPYC, Intel Xeon)."]}